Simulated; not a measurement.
{"formula": "Hf2GeC", "space_group": "P6_3/mmc", "property": "Bader charges", "method": {"name": "r²SCAN, with Bader's analysis of the density", "program": "our DFT code", "known_error": "In our tests on over 100 crystals, our DFT code's and VASP's mean charges of an element differed by 0.01 e in the median, and by about 0.3 e at most, in perchlorates, where our DFT code's match a calculation with all the electrons."}, "notes": ["A Bader charge is not an oxidation state: in a salt it's usually smaller, and in an alloy it also counts how the atoms share the space.", "Our own script averages the atoms' charges, and gives any maximum of the density on a bond between two like atoms of a non-metal or metalloid to those atoms.", "Electrons between the atoms, as in an electride, count as an atom's unless the density has a maximum there.", "The values leave out spin–orbit coupling."], "structure": {"cell": {"a": 3.294, "c": 13.472}, "sites": [["Hf", "4f", "1/3", "2/3", 0.5928], ["Ge", "2c", "1/3", "2/3", 0.25], ["C", "2a", 0, 0, 0]], "relaxed_in": "r²SCAN", "starting_structure": "a calculated one, made by putting other elements into a structure from the Materials Project or the Crystallography Open Database and relaxing it with the learned potential PET-OMat"}, "values": {"mean_charges_e": {"Hf": 1.71, "Ge": -1.18, "C": -2.24}, "mean_basin_volumes_Å3": {"Hf": 13.1, "Ge": 23.2, "C": 13.9}}, "ground_state": {"method": "r²SCAN", "program": "our DFT code", "energy_above_hull_meV_per_atom": 24, "magnetic_order": "none"}, "run_times": {"this_property": ["Our DFT code, r²SCAN single point with Bader charges (8 atoms, 900 k-points): 26 s on 4 vCPUs (AMD EPYC)."]}}